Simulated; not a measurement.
{"material": "I4/mmm KrF₂(101) on Cmc2₁ Ca₃Ti₂O₇(100)", "family": "junctions of semiconductors and insulators", "design": {"substrate": "Ca3Ti2O7", "film": "KrF2", "fit": 1}, "method": "One abrupt interface between two stoichiometric slabs in vacuum, at 0 K, with the film strained to the substrate. Indices are on the axes of each space group's standard setting. Each crystal was relaxed beforehand in r²SCAN+rVV10 in VASP. The learned potential PET-MAD ranked its faces and endings, and with D3 chose the arrangement, and but for magnetic metals and some other magnets set the film's thinning and inner displacements and each slab's far face, which DFT holds as they are. r²SCAN+rVV10 in our DFT code (PAW, 480 eV, dipole correction) relaxed up to 6 Å on each side of the interface, and the same atoms of each slab alone, for up to three pairs of endings. The values are those of the pair with the highest work of separation less the cost of its two cuts, which is the potential's less what the bare slabs gain in DFT. Band edges are those of the unstrained bulk crystals in HSE06, plus any spin–orbit shift from r²SCAN in VASP, lined up by the atoms' potentials in each slab's middle, and followed to the interface along any field there.", "check_against_measurements": {"summary": "The valence offsets were compared with published measurements on 103 pairs, whatever face was measured, and the conduction offsets on 40, many of them derived from measured gaps. They were 0.91 and 0.93 eV off (root mean square). Half of the valence offsets were within 0.38 eV, but 19 missed by over 1 eV, and the worst by 3.9 eV. Sorted afterwards, those with a face that is said to be made neutral by a partly filled plane, or with a warning of a field, did no better than predicting no change, and those with a gap of over 6 eV were about 1.2 eV off. The work and the dipole are unchecked. About a fifth of the library was added after this comparison: most of its magnets, ordered alloys and semimetals, every crystal of over 24 atoms, and those with Pr, Nd or a noble gas.", "properties": {"valence offset": {"bar": "missed, with a mean error in a change of 0.92 eV, against a bar of 0.35 and 1.76 for predicting no change", "least_change_taken_as_resolved": "0.95 eV"}, "conduction offset": {"bar": "missed, with a mean error in a change of 0.70 eV, against a bar of 0.35 and 1.42 for predicting no change", "least_change_taken_as_resolved": "0.95 eV"}}}, "known_limit": "Our DFT code often warns that a k-mesh, which is shifted off Γ, lacks the crystal's symmetry. For 107 bulk crystals with that warning, the HSE06 gaps were within 0.1 eV of VASP's. Its effect on the slabs is untested.", "warnings": ["Nothing tests how far the two crystals would react in time, or whether this interface could be grown. Other faces, endings or oxygen contents can give very different values."], "caution": "Some of these results are doubtful; see the notes after them.", "substrate": {"formula": "Ca3Ti2O7", "space_group": "Cmc2_1", "lattice_lengths_A": [19.41, 5.4, 5.436], "face": "(100)", "cells_in_the_ending": 1, "outer_planes_before_relaxing": "Ca₂O₂, Ti₂O₂ at 1.8 Å, O₂ at 2.2 Å", "on_the_relaxed_bare_face": "each element's outermost atom lies at a depth of 0.0 Å for O, 0.2 Å for Ca and 1.9 Å for Ti", "hse06_gap_eV": 4.03, "r2scan_rvv10_gap_without_spin_orbit_coupling_eV": 2.87, "spin_orbit_coupling_included": false, "bare_ionisation_energy_eV": 5.4, "bare_electron_affinity_eV": 1.36}, "film": {"formula": "KrF2", "space_group": "I4/mmm", "lattice_lengths_A": [4.014, 4.014, 6.481], "face": "(101)", "cells_in_the_ending": 1, "outer_planes_before_relaxing": "F, Kr at 1.0 Å, F at 2.0 Å", "on_the_relaxed_bare_face": "each element's outermost atom lies at a depth of 0.0 Å for F and 1.1 Å for Kr", "note": "The lattice lengths are the unstrained crystal's, and the bare levels the strained film's.", "hse06_gap_eV": 4.64, "r2scan_rvv10_gap_without_spin_orbit_coupling_eV": 3.28, "spin_orbit_coupling_included": true, "bare_ionisation_energy_eV": 10.11, "bare_electron_affinity_eV": 5.46}, "fit": "4 cells of KrF₂(101) on 2 of Ca₃Ti₂O₇(100), with [010] along [011], in 58.7 Å² and 168 atoms; the film is strained by +0.5% and −4.6% in the plane and +4.6% along its normal", "values": {"valence_offset_eV": -1.66, "conduction_offset_eV": -1.05, "work_of_separation_J_per_m2": 0.88, "shortest_distance_across_A": 2.21, "interface_dipole_eV": 3.05, "alignment": "staggered (type II), with the lower conduction edge in KrF₂ and the higher valence edge in Ca₃Ti₂O₇"}, "standard_errors": {}, "definitions": {"valence_offset_eV": "The film's valence edge less the substrate's.", "conduction_offset_eV": "The film's conduction edge less the substrate's.", "work_of_separation_J_per_m2": "The energy to part the interface into two relaxed slabs, with the film still strained.", "shortest_distance_across_A": "The shortest distance between an atom of the substrate and one of the film.", "interface_dipole_eV": "How far joining raises the film's levels against the substrate's, from where a common vacuum level puts them."}, "search": ["the learned potential PET-MAD, with D3's dispersion, relaxed 32 placings, and has a work of separation of 1.21 J/m² for this one", "Ca₃Ti₂O₇ ends, before relaxing and in one cell of its face, in Ca₂O₂, Ti₂O₂ at 1.8 Å, O₂ at 2.2 Å", "KrF₂ ends, before relaxing and in one cell of its face, in F, Kr at 1.0 Å, F at 2.0 Å"], "other_endings": [], "bonding": "shortest distance across 2.21 Å (F–Ca, the film's atom first); contacts within 1.17 times their covalent radii and 0.7 Å of both atoms' shortest: F–Ca 8.5 per nm² at 2.21–2.45 Å", "structure": {"cell_A": [[5.4, 5.436, 0.0], [-5.4, 5.436, 0.0], [0.0, 0.0, 53.76]], "symbols": "O O Ca Ca O O Ti Ti O O Ca Ca O O O O Ti Ti O O Ca Ca O O O O Ca Ca O O Ti Ti O O Ca Ca O O O O Ti Ti O O Ca Ca O O O O Ca Ca O O Ti Ti O O Ca Ca O O O O Ti Ti O O Ca Ca O O O O Ca Ca O O Ti Ti O O Ca Ca O O O O Ti Ti O O Ca Ca O O F Kr F F Kr F F Kr F F Kr F F Kr F F Kr F F Kr F F Kr F F Kr F F Kr F F Kr F F Kr F F Kr F F Kr F F Kr F F Kr F F Kr F F Kr F F Kr F F Kr F F Kr F F Kr F F Kr F F Kr F", "substrate_atoms": 96, "positions_from_the_learned_potential_A": [[1.7, 2.78, 6.78], [-1.69, 5.5, 6.78], [-3.94, 5.89, 6.99], [-1.45, 8.62, 6.99], [0.25, 4.52, 8.4], [-0.25, 7.24, 8.4], [1.35, 2.98, 8.63], [-1.35, 5.7, 8.63], [-2.94, 6.73, 8.93], [2.95, 4.01, 8.93], [-1.36, 8.17, 10.6], [-4.04, 5.44, 10.59], [-0.97, 5.73, 10.58], [0.97, 3.01, 10.58], [2.91, 4.06, 12.2], [-2.91, 6.78, 12.2], [-1.35, 5.66, 12.5], [1.35, 2.95, 12.5], [-0.21, 7.2, 12.74], [0.21, 4.49, 12.74], [-1.39, 8.56, 14.21], [-4.01, 5.84, 14.21], [-1.69, 5.54, 14.4], [1.69, 2.82, 14.4], [-1.01, 8.26, 16.44], [-4.39, 5.54, 16.44], [-1.31, 5.84, 16.63], [1.31, 3.12, 16.63], [2.91, 4.49, 18.11], [-2.91, 7.2, 18.11], [-1.35, 8.38, 18.34], [-4.05, 5.66, 18.34], [-0.21, 6.78, 18.64], [0.21, 4.06, 18.64], [1.37, 2.75, 20.31], [-1.33, 5.45, 20.31], [-3.66, 5.74, 20.22], [-1.7, 8.44, 20.22], [0.2, 4.04, 21.87], [-0.24, 6.75, 21.91], [-4.06, 5.69, 22.22], [-1.28, 8.39, 22.3], [-2.92, 7.25, 22.42], [2.95, 4.52, 22.41], [1.25, 3.07, 23.94], [-1.28, 5.83, 24.02], [-4.49, 5.65, 24.0], [-0.93, 8.28, 24.07], [1.7, 8.22, 6.78], [3.7, 5.5, 6.78], [1.46, 5.89, 6.99], [-1.45, 3.18, 6.99], [0.25, 9.96, 8.4], [-0.25, 1.8, 8.4], [1.35, 8.41, 8.63], [4.05, 5.7, 8.63], [2.46, 6.73, 8.93], [-2.45, 4.01, 8.93], [-1.36, 2.73, 10.6], [1.36, 5.44, 10.59], [4.43, 5.73, 10.58], [0.97, 8.44, 10.58], [-2.49, 4.06, 12.2], [2.49, 6.78, 12.2], [4.05, 5.66, 12.5], [1.35, 8.38, 12.5], [-0.21, 1.77, 12.74], [0.21, 9.92, 12.74], [-1.39, 3.12, 14.21], [1.39, 5.84, 14.21], [3.71, 5.54, 14.4], [1.69, 8.26, 14.4], [-1.01, 2.82, 16.44], [1.01, 5.54, 16.44], [4.09, 5.84, 16.63], [1.31, 8.56, 16.63], [-2.49, 4.49, 18.11], [2.49, 7.2, 18.11], [-1.35, 2.95, 18.34], [1.35, 5.66, 18.34], [-0.21, 1.34, 18.64], [0.21, 9.5, 18.64], [1.32, 8.14, 20.31], [4.06, 5.41, 20.29], [1.72, 5.72, 20.23], [-1.77, 3.01, 20.22], [0.24, 9.5, 21.88], [-0.24, 1.35, 21.82], [1.34, 5.68, 22.29], [-1.34, 2.95, 22.22], [2.41, 7.25, 22.49], [-2.47, 4.53, 22.46], [1.49, 8.79, 24.15], [4.07, 5.86, 23.95], [0.99, 5.4, 24.06], [-1.0, 2.74, 24.01], [-2.68, 5.0, 46.98], [-3.74, 6.08, 45.84], [1.94, 8.53, 44.7], [0.44, 10.08, 43.12], [-1.99, 4.33, 41.96], [-3.07, 5.38, 40.79], [2.08, 8.56, 39.4], [0.93, 9.61, 38.31], [-1.57, 3.87, 37.22], [-3.18, 5.7, 35.83], [2.43, 8.11, 34.74], [1.28, 9.16, 33.65], [-1.68, 4.19, 32.26], [-2.73, 5.26, 31.09], [-3.79, 6.35, 29.91], [1.47, 9.39, 28.44], [-2.34, 7.6, 27.28], [-2.54, 4.73, 25.54], [4.07, 6.35, 46.98], [3.01, 7.44, 45.84], [3.29, 4.45, 44.7], [1.79, 6.0, 43.12], [4.76, 5.69, 41.96], [3.68, 6.73, 40.79], [3.43, 4.49, 39.4], [2.28, 5.54, 38.31], [5.18, 5.23, 37.22], [3.57, 7.06, 35.83], [3.78, 4.03, 34.74], [2.63, 5.08, 33.65], [5.07, 5.55, 32.26], [4.01, 6.59, 31.08], [2.92, 7.63, 29.89], [2.6, 5.06, 28.5], [-1.04, 3.48, 27.21], [4.26, 5.78, 26.27], [0.02, 7.71, 46.98], [-1.04, 8.79, 45.84], [-0.76, 5.81, 44.7], [-2.26, 7.36, 43.12], [0.71, 7.05, 41.96], [-0.37, 8.09, 40.79], [-0.62, 5.85, 39.4], [-1.77, 6.9, 38.31], [1.13, 6.59, 37.22], [-0.48, 8.42, 35.83], [-0.27, 5.39, 34.74], [-1.42, 6.44, 33.65], [1.02, 6.91, 32.26], [-0.03, 7.94, 31.07], [-1.09, 8.99, 29.84], [-1.32, 6.44, 28.36], [0.22, 10.31, 27.4], [0.8, 7.59, 26.2], [1.37, 3.64, 46.98], [0.31, 4.72, 45.84], [0.59, 1.73, 44.7], [-0.91, 3.28, 43.12], [2.06, 2.98, 41.96], [0.98, 4.02, 40.79], [0.73, 1.77, 39.4], [-0.42, 2.82, 38.31], [2.48, 2.51, 37.22], [0.87, 4.34, 35.83], [1.08, 1.31, 34.74], [-0.07, 2.36, 33.65], [2.37, 2.83, 32.26], [1.28, 3.88, 31.1], [0.19, 4.96, 29.95], [0.37, 2.2, 28.35], [1.69, 6.29, 27.41], [2.03, 3.39, 26.12]], "relaxed_positions_A": [[1.7, 2.78, 6.78], [-1.69, 5.5, 6.78], [-3.94, 5.89, 6.99], [-1.45, 8.62, 6.99], [0.25, 4.52, 8.4], [-0.25, 7.24, 8.4], [1.35, 2.98, 8.63], [-1.35, 5.7, 8.63], [-2.94, 6.73, 8.93], [2.95, 4.01, 8.93], [-1.36, 8.17, 10.6], [-4.04, 5.44, 10.59], [-0.97, 5.73, 10.58], [0.97, 3.01, 10.58], [2.91, 4.06, 12.2], [-2.91, 6.78, 12.2], [-1.35, 5.66, 12.5], [1.35, 2.95, 12.5], [-0.21, 7.2, 12.74], [0.21, 4.49, 12.74], [-1.39, 8.56, 14.21], [-4.01, 5.84, 14.21], [-1.69, 5.54, 14.4], [1.69, 2.82, 14.4], [-1.01, 8.26, 16.44], [-4.39, 5.54, 16.44], [-1.31, 5.84, 16.63], [1.31, 3.12, 16.63], [2.91, 4.49, 18.11], [-2.91, 7.2, 18.11], [-1.35, 8.38, 18.34], [-4.05, 5.66, 18.34], [-0.21, 6.78, 18.64], [0.21, 4.06, 18.64], [1.37, 2.79, 20.3], [-1.29, 5.44, 20.29], [-3.64, 5.79, 20.25], [-1.7, 8.43, 20.25], [0.19, 4.04, 21.9], [-0.25, 6.74, 21.93], [-4.01, 5.69, 22.15], [-1.3, 8.4, 22.3], [-2.94, 7.28, 22.48], [2.98, 4.55, 22.39], [1.17, 3.0, 24.02], [-1.24, 5.87, 24.05], [-4.62, 5.68, 23.93], [-0.89, 8.3, 24.06], [1.7, 8.22, 6.78], [3.7, 5.5, 6.78], [1.46, 5.89, 6.99], [-1.45, 3.18, 6.99], [0.25, 9.96, 8.4], [-0.25, 1.8, 8.4], [1.35, 8.41, 8.63], [4.05, 5.7, 8.63], [2.46, 6.73, 8.93], [-2.45, 4.01, 8.93], [-1.36, 2.73, 10.6], [1.36, 5.44, 10.59], [4.43, 5.73, 10.58], [0.97, 8.44, 10.58], [-2.49, 4.06, 12.2], [2.49, 6.78, 12.2], [4.05, 5.66, 12.5], [1.35, 8.38, 12.5], [-0.21, 1.77, 12.74], [0.21, 9.92, 12.74], [-1.39, 3.12, 14.21], [1.39, 5.84, 14.21], [3.71, 5.54, 14.4], [1.69, 8.26, 14.4], [-1.01, 2.82, 16.44], [1.01, 5.54, 16.44], [4.09, 5.84, 16.63], [1.31, 8.56, 16.63], [-2.49, 4.49, 18.11], [2.49, 7.2, 18.11], [-1.35, 2.95, 18.34], [1.35, 5.66, 18.34], [-0.21, 1.34, 18.64], [0.21, 9.5, 18.64], [1.28, 8.1, 20.3], [4.06, 5.41, 20.29], [1.71, 5.7, 20.26], [-1.78, 3.02, 20.26], [0.25, 9.51, 21.86], [-0.26, 1.36, 21.85], [1.33, 5.65, 22.28], [-1.39, 2.94, 22.22], [2.38, 7.27, 22.48], [-2.48, 4.57, 22.48], [1.46, 8.83, 24.16], [3.95, 5.86, 24.04], [1.04, 5.37, 24.07], [-1.08, 2.73, 24.02], [-2.34, 4.79, 46.65], [-3.4, 5.87, 45.51], [2.28, 8.32, 44.37], [0.78, 9.87, 42.78], [-1.65, 4.12, 41.63], [-2.73, 5.17, 40.45], [2.42, 8.36, 39.07], [1.27, 9.4, 37.98], [-1.23, 3.66, 36.89], [-2.84, 5.49, 35.5], [2.77, 7.9, 34.41], [1.62, 8.95, 33.32], [-1.34, 3.98, 31.93], [-2.44, 5.12, 30.86], [-3.54, 6.23, 29.77], [1.51, 9.26, 28.37], [-2.19, 7.65, 27.33], [-2.77, 4.97, 25.37], [4.41, 6.14, 46.65], [3.35, 7.23, 45.51], [3.63, 4.24, 44.37], [2.13, 5.79, 42.78], [5.1, 5.48, 41.63], [4.02, 6.52, 40.45], [3.77, 4.28, 39.07], [2.62, 5.33, 37.98], [5.52, 5.02, 36.89], [3.91, 6.85, 35.5], [4.12, 3.82, 34.41], [2.97, 4.87, 33.32], [5.41, 5.34, 31.93], [4.3, 6.46, 30.85], [3.18, 7.57, 29.79], [2.79, 5.09, 28.4], [-0.94, 3.74, 27.13], [4.44, 5.89, 26.31], [0.36, 7.5, 46.65], [-0.7, 8.58, 45.51], [-0.42, 5.6, 44.37], [-1.92, 7.15, 42.78], [1.05, 6.84, 41.63], [-0.03, 7.88, 40.45], [-0.28, 5.64, 39.07], [-1.43, 6.69, 37.98], [1.47, 6.38, 36.89], [-0.14, 8.21, 35.5], [0.07, 5.18, 34.41], [-1.08, 6.23, 33.32], [1.36, 6.7, 31.93], [0.23, 7.82, 30.91], [-0.89, 8.96, 29.85], [-1.06, 6.62, 28.39], [0.34, 10.33, 27.4], [0.88, 7.53, 26.15], [1.71, 3.43, 46.65], [0.65, 4.51, 45.51], [0.93, 1.52, 44.37], [-0.57, 3.07, 42.78], [2.4, 2.77, 41.63], [1.32, 3.81, 40.45], [1.07, 1.56, 39.07], [-0.08, 2.61, 37.98], [2.82, 2.3, 36.89], [1.21, 4.13, 35.5], [1.42, 1.1, 34.41], [0.27, 2.15, 33.32], [2.71, 2.62, 31.93], [1.57, 3.73, 30.88], [0.44, 4.87, 29.86], [0.58, 2.09, 28.35], [1.83, 6.29, 27.34], [2.13, 3.3, 26.11]], "largest_force_eV_per_A": 0.111}, "notes_on_the_results": {"warnings": ["The joined cell has next to no gap in r²SCAN, so the offsets depend on how the states there are filled.", "The crystals have begun to react or mix, and the values include that. These atoms have lost at least half of their shortest bonds to their own crystal, and are bonded to the other: 1 F of KrF₂ (from Kr to Ca).", "KrF₂ relaxed to a volume 8% under that of the measured structure from which it started."]}, "run_times": ["structure search with the learned potential PET-MAD and D3 (168 atoms): 568 s on 16 vCPUs (AMD EPYC).", "r²SCAN+rVV10 potentials and edges of a bulk crystal in our DFT code, 2 runs (3 to 24 atoms): 4 to 9 s each on 16 vCPUs (AMD EPYC).", "HSE06 band edges of a bulk crystal in our DFT code (24 atoms): 19 s on 60 vCPUs (AMD EPYC).", "HSE06 band edges of a bulk crystal in our DFT code (3 atoms): 5 s on 16 vCPUs (AMD EPYC).", "r²SCAN+rVV10 relaxation of a slab in our DFT code, 4 runs (72 to 168 atoms): 99 to 1,868 s each on 16 vCPUs (Intel Xeon).", "r²SCAN+rVV10 single point of a slab in our DFT code, 3 runs (72 to 168 atoms): 65 to 286 s each on 16 vCPUs (AMD EPYC, Intel Xeon)."]}